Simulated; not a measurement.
{"formula": "Cs6H4S", "space_group": "Cmcm", "property": "spin–orbit splittings at the band edges", "method": {"name": "r²SCAN with spin–orbit coupling", "program": "dft", "known_error": "In our tests on 11 semiconductors with no atom heavier than tellurium, r²SCAN's split-off energies were typically 5% under the measured ones (in Carrier and Wei, arXiv:cond-mat/0403409), while its gaps are usually too narrow, and its spin splittings have had only one test against measurement (Sakano et al., arXiv:1205.3005)."}, "notes": ["The bands, and so the gap, were made self-consistent with spin–orbit coupling, with no atom moved.", "The crystal has an inversion, which with time reversal keeps every level twofold, so no band's spins are split.", "Coordinates of k are in the reciprocal axes of the conventional cell.", "The remaining notes are on the crystal's structure and ground state.", "The gap in r²SCAN+rVV10 is typically 20 to 30% too narrow, by our tests."], "values": {"r²SCAN_gap_without_the_coupling_eV": 2.79, "r²SCAN_gap_with_the_coupling_eV": 2.79, "valence_top_at": "zone-boundary point k = (0, 1, 0)", "conduction_bottom_at": "zone-boundary point k = (0, 1, 0)", "valence_spin_splitting_meV": 0, "valence_spin_splitting_coefficient_α_eV_Å": 0, "conduction_spin_splitting_meV": 0, "conduction_spin_splitting_coefficient_α_eV_Å": 0}, "structure": {"cell": {"a": 4.624, "b": 14.401, "c": 22.215}, "sites": [["Cs", "4a", 0, 0, 0], ["Cs", "4c", 0, 0.1723, 0.25], ["Cs", "8f", 0, 0.2674, 0.5897], ["Cs", "8f", 0, 0.4512, 0.1606], ["H", "8f", 0, 0.0945, 0.1239], ["H", "8f", 0, 0.361, 0.0386], ["S", "4c", 0, 0.8384, 0.25]], "relaxed_in": "r²SCAN+rVV10", "starting_structure": "a calculated one from the Alexandria database"}, "ground_state": {"method": "r²SCAN+rVV10", "program": "dft", "energy_above_hull_meV_per_atom": 24, "magnetic_order": "none"}, "notes_on_the_results": {"notes": ["Without the coupling, neither edge is a threefold level that lies clear of the other bands, so no split-off energy is given."]}, "run_times": {"this_property": ["r²SCAN single point (22 atoms, 15 k-points): 20 s on 4 vCPUs (Intel Xeon).", "r²SCAN single point (22 atoms, 54 k-points): 19 s on 16 vCPUs (Intel Xeon).", "r²SCAN single point with band energies (22 atoms, 15 k-points, bands at 44 k-points): 14 s on 16 vCPUs (Intel Xeon).", "r²SCAN single point with band energies (22 atoms, 15 k-points, bands at 10 k-points): 25 s on 4 vCPUs (Intel Xeon).", "r²SCAN+SOC single point with band energies (22 atoms, 15 k-points, with a search for the band edges over many further k-points): 23 s on 16 vCPUs (Intel Xeon).", "Together these used 18 vCPU-minutes."]}}